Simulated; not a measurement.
{"formula": "NdGaO3", "space_group": "Pnma", "property": "large polarons", "method": {"name": "r²SCAN, by Fröhlich's model and Feynman's solution of it, from the band masses, the Born charges and the vibrations at Γ", "program": "our DFT code", "known_error": "In our tests on six simple semiconductors and halides, the electrons' coupling lay within 20% of the value that follows from measurements in five (listed by Devreese, arXiv:cond-mat/0004497) and was half of it in CuCl (whose measured phonon we took from memory), and holes, edges of d or f bands and compounds of Pb, Bi or Po weren't tested; none of those tests used our PAW files with 4f in the core."}, "notes": ["With 4f held in the core, the band edges are those of the other electrons, and the real crystal may have a 4f level between them.", "Masses are in electron masses, at the polar phonons' energy from each band edge, and α is the Fröhlich coupling. The model leaves out short-range forces, which can trap a carrier whatever its α.", "Here k is in the reciprocal vectors of the cell that is given.", "The remaining notes are on the crystal's structure and ground state.", "Nd is calculated as trivalent, with its 4f electrons held in the core, so their moment and levels are left out. Its PAW file is pslibrary's, regenerated with an added f projector that was set by agreement with VASP.", "The gap in r²SCAN is usually too narrow, but the 4f levels that are left out, above all Pr's and Tb's, can really lie inside a wide gap, and make the real one narrower still."], "caution": "The crystal's structure or ground state is in some doubt; see the notes after the results.", "structure": {"cell": {"a": 5.516, "b": 7.721, "c": 5.433}, "sites": [["Nd", "4c", 0.0445, 0.25, 0.4893], ["Ga", "4a", 0, 0, 0], ["O", "4c", 0.4823, 0.25, 0.5802], ["O", "8d", 0.2117, 0.543, 0.7126]], "relaxed_in": "r²SCAN", "starting_structure": "a measured one from the Crystallography Open Database"}, "values": {"electron_frohlich_coupling": 1.71, "electron_polaron_binding_meV": 122, "electron_polaron_mass_m_e": 0.67, "hole_frohlich_coupling": 4.6, "hole_polaron_binding_meV": 346, "hole_polaron_mass_m_e": null, "mean_longitudinal_polar_phonon_meV": 70}, "ground_state": {"method": "r²SCAN", "program": "our DFT code", "energy_above_hull_meV_per_atom": 0, "magnetic_order_without_4f_moments": "none"}, "notes_on_the_results": {"notes": ["ε∞ is 4.46 and ε₀ is 20.2, and 1/ε∞ − 1/ε₀, as a mean over directions, is 0.175. The longitudinal polar modes that screen most lie between 63 and 80 meV.", "Electrons, at Γ: the conductivity mass is 0.49, and α uses ⟨√m⟩² = 0.48. Summed over the polar modes, α is 1.71, and with a mean phonon of 70 meV the length √(ħ/2mω) is 10.6 Å. The polaron is bound by 122 meV, and its mass is 0.67.", "Holes, at the zone-boundary point k = (0.5, 0, 0.5): the conductivity mass is 3.6, and α uses ⟨√m⟩² = 3.5, over 2 bands. Summed over the polar modes, α is 4.60, and with a mean phonon of 70 meV the length √(ħ/2mω) is 3.9 Å. The polaron is bound by 346 meV, and its mass is 12. The bands' mixing, which is left out, would make the polaron heavier. By direction and band, the masses run from about 1.6 to 8.7 or more, so one mass stands for them only roughly. So heavy a carrier, with so short a length, may really be a small polaron, which this model doesn't describe. The band is no ellipsoid, and by a rough estimate its warping could change the polaron's mass by over a fifth. So the polaron's mass counts as no value. Another valley at a point near k = (0, 0, 0.45), 0.09 eV further from the gap, is left out. By another interpolation of the bands, summed over the whole zone with any other valleys, the conductivity mass is about 3.1 instead.", "Each band within 0.12 eV of an edge is calculated out to 0.4 Å⁻¹ from it, and interpolated smoothly between the calculated directions. The conductivity mass is from the carriers' mean squared speed in those bands, by Boltzmann's weights. Their kT is set to two fifths of the phonons' energy, so that a parabolic band's current would be carried at that energy.", "For the coupling and the range of masses, a band is taken as a parabola in each direction, which understates α and the polaron's mass where it flattens further out. Where it doesn't reach the phonons' energy, the parabola is fitted where it comes nearest to that, and is rough. In the coupling, a split-off band counts by its Boltzmann factor at 300 K, or is left out if it's over 0.04 eV away and flat in some direction. A polaron's mass is the conductivity mass times the factor that Feynman's whole solution gives for the ellipsoid that best fits its band.", "The remaining notes are on the crystal's structure and ground state.", "Learned potentials relaxed some other structures of this formula and put them higher, and DFT didn't calculate them, so one may still be lower."]}, "run_times": {"this_property": ["Our DFT code, r²SCAN DFPT Γ-point phonons, permittivity and Born charges with their ground state (20 atoms, 36 k-points, 144-point k-mesh for the field's response in a reduced basis): 14 min on 4 vCPUs (Intel Xeon 6975P-C).", "Our DFT code, r²SCAN single point with band energies, 2 runs (20 atoms, 36 k-points, bands at 56 k-points): 8 to 9 s each on 16 vCPUs (AMD EPYC).", "Our DFT code, r²SCAN single point with band energies, 3 runs (20 atoms, 36 k-points): from 11 s (bands at 11 k-points) to 14 s (bands at 14 k-points) on 4 vCPUs (AMD EPYC), summing to 39 s.", "Together these used 62 vCPU-minutes."]}}